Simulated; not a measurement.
{"formula": "Ba2CrN3", "space_group": "P-1", "property": "electronic permittivity and Born charges", "method": {"name": "HSE06 perturbation theory, with the ions held, on the structure from r²SCAN", "program": "dft", "known_error": "In our tests of HSE06 on 19 crystals without moments, the electronic permittivity was typically 2% from the measured one, and at worst 35% too low."}, "notes": ["The indices and the reflectance, at normal incidence, hold well below the gap and above the vibrations, and the polarisability is by Clausius and Mossotti's relation. A single permittivity is a mean over directions, and the single index and the reflectance follow from the mean electronic permittivity. The principal indices are listed lowest first, and the birefringence is their spread.", "Tensors have x along a and y in the plane of a and b, and a Born tensor is that of the atom at its site's listed position, with a row for each direction of the field. An element's sites are numbered in the structure's order.", "The structure's stability wasn't tested in HSE06."], "caution": "Some of these results are doubtful; see the notes after them.", "values": {"electronic_permittivity": 6.0, "refractive_index": 2.45, "principal_refractive_indices": [2.269, 2.441, 2.626], "birefringence": 0.357, "reflectance_below_the_gap": 0.177, "electronic_polarisability_Å3_per_formula_unit": 16.1, "electronic_permittivity_tensor": [[5.17, -0.15, -0.11], [-0.15, 6.14, 0.37], [-0.11, 0.37, 6.7]], "born_charges_e": [{"site": "Ba1", "mean": 2.89, "tensor": [[3.06, -0.21, -0.18], [-0.02, 2.34, 0.53], [0.01, 0.47, 3.27]]}, {"site": "Ba2", "mean": 2.9, "tensor": [[2.78, 0.22, 0.19], [-0.01, 3.41, -0.5], [0.06, -0.38, 2.51]]}, {"site": "Cr", "mean": 1.63, "tensor": [[-0.02, -0.56, 0.03], [-0.57, 3.09, -0.5], [0.2, -0.69, 1.81]]}, {"site": "N1", "mean": -2.91, "tensor": [[-1.84, 0.85, 0.16], [0.83, -4.83, -0.56], [0.26, -1.18, -2.05]]}, {"site": "N2", "mean": -1.69, "tensor": [[-2.48, -0.43, -0.07], [-0.49, -1.55, 0.14], [-0.05, 0.24, -1.04]]}, {"site": "N3", "mean": -2.82, "tensor": [[-1.51, 0.13, -0.14], [0.24, -2.46, 0.9], [-0.48, 1.55, -4.5]]}]}, "structure": {"cell": {"a": 5.988, "b": 6.256, "c": 7.027, "alpha": 72.79, "beta": 67.5, "gamma": 63.74}, "sites": [["Ba", "2i", 0.0834, 0.1829, 0.1681], ["Ba", "2i", 0.34, 0.5591, 0.3065], ["Cr", "2i", 0.3671, 0.056, 0.6759], ["N", "2i", 0.1422, 0.3383, 0.732], ["N", "2i", 0.3169, 0.9221, 0.4968], ["N", "2i", 0.4046, 0.8493, 0.8932]], "relaxed_in": "r²SCAN", "starting_structure": "a guess, made by putting other elements into another crystal's structure, and relaxing or resizing it with learned potentials"}, "ground_state": {"method": "r²SCAN", "program": "dft", "energy_above_hull_meV_per_atom": 0, "magnetic_order": "none"}, "notes_on_the_results": {"notes": ["Where the gap without exact exchange is narrow or closed, as it is here, HSE06's electronic permittivity can be far off.", "The remaining notes are on the crystal's structure and ground state.", "Learned potentials relaxed some other structures of this formula and put them higher, and DFT didn't calculate them, so one may still be lower.", "At its size, the gap in r²SCAN is typically 20 to 40% too narrow, by our tests, and can be under half the real one."]}, "run_times": {"this_property": ["HSE06 single point (12 atoms, 48 k-points): 20 s on 16 vCPUs (AMD EPYC).", "HSE06 DFPT permittivity and Born charges with their ground state (12 atoms, 48 k-points, further k-points of its own for the field's response): 84 s on 32 vCPUs (AMD EPYC).", "Together these used 50 vCPU-minutes."]}}